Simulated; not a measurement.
{"formula": "C12H13N3", "space_group": "P-1", "property": "refractive index and optical absorption", "method": {"name": "r²SCAN+rVV10 by independent particles, moved to HSE06's gap, without excitons, local fields, phonons or spin–orbit coupling", "program": "dft", "known_error": "In our tests on three crystals of molecules or rare-gas atoms the refractive index was 6 to 9% too high, partly because their relaxed cells are denser than the measured ones."}, "notes": ["Local fields, which are strong in a molecule or a molecular ion, would lower the index most along its bonds, and can halve the birefringence.", "The onsets rest on HSE06's gap, which is too narrow in such crystals, and leave out excitons, which lower a real edge and so take back much of that error, or reverse it. In our two tests, that gap lay 0.3 and 0.4 eV above the measured edge of absorption.", "The remaining notes are on the crystal's structure and ground state.", "In a crystal of molecules, the gap in r²SCAN+rVV10 was typically 35 to 45% narrower than by G₀W₀ in our tests."], "structure": {"cell": {"a": 6.811, "b": 7.425, "c": 10.209, "alpha": 98.21, "beta": 92.22, "gamma": 103.1}, "sites": [["C", "2i", 0.1192, 0.01, 0.3291], ["C", "2i", 0.1541, 0.2139, 0.1122], ["C", "2i", 0.1786, 0.2183, 0.3547], ["C", "2i", 0.2089, 0.3135, 0.4818], ["C", "2i", 0.2347, 0.5148, 0.7475], ["C", "2i", 0.2612, 0.5106, 0.5079], ["C", "2i", 0.2699, 0.5062, 0.2703], ["C", "2i", 0.2781, 0.6102, 0.6393], ["C", "2i", 0.2993, 0.6029, 0.3971], ["C", "2i", 0.3091, 0.6067, 0.1544], ["C", "2i", 0.3297, 0.8062, 0.6627], ["C", "2i", 0.3324, 0.149, 0.0526], ["H", "2i", 0.0367, 0.0417, 0.7133], ["H", "2i", 0.0266, 0.096, 0.1148], ["H", "2i", 0.1038, 0.3072, 0.0524], ["H", "2i", 0.1318, 0.9582, 0.4228], ["H", "2i", 0.1668, 0.6201, 0.1078], ["H", "2i", 0.1937, 0.2332, 0.5629], ["H", "2i", 0.2175, 0.9517, 0.2621], ["H", "2i", 0.2968, 0.0995, 0.9465], ["H", "2i", 0.3566, 0.7533, 0.4096], ["H", "2i", 0.3704, 0.037, 0.0994], ["H", "2i", 0.3845, 0.5343, 0.0791], ["H", "2i", 0.4054, 0.7451, 0.1891], ["H", "2i", 0.4666, 0.2641, 0.0635], ["N", "2i", 0.1977, 0.432, 0.8357], ["N", "2i", 0.2014, 0.3151, 0.2493], ["N", "2i", 0.3722, 0.9693, 0.6792]], "relaxed_in": "r²SCAN+rVV10", "starting_structure": "a measured one from the Crystallography Open Database"}, "values": {"refractive_index_at_long_wavelengths": 1.82, "electronic_permittivity": 3.37, "refractive_index_at_589_nm": 1.91, "refractive_index_at_589_nm_by_polarisation": {"at 5° from a": 1.55, "at 27° from b": 1.93, "at 30° from c": 2.24}, "birefringence_at_long_wavelengths": 0.52, "birefringence_at_589_nm": 0.687, "abbe_number": 11, "onset_of_direct_absorption_at_1_per_μm_eV": 3.46, "onset_above_band_gap_eV": 0.27, "onset_of_direct_absorption_at_10_per_μm_eV": 3.53, "direct_absorption_at_589_nm_per_μm": 0, "efficiency_of_an_ideal_solar_cell_0.5_μm_thick_by_direct_absorption_percent": 1.4}, "ground_state": {"method": "r²SCAN+rVV10", "program": "dft", "energy_above_hull_meV_per_atom": 190, "magnetic_order": "none"}, "notes_on_the_results": {"notes": ["Every transition is moved up by 0.63 eV, which makes the least direct gap 3.19 eV, as in HSE06. That is also its band gap.", "The transition across r²SCAN+rVV10's least direct gap, at Γ, is forbidden or nearly so: its Kane energy 2|p|²/m is under 0.01 eV. The first transition at that point whose mean Kane energy is 1 eV or more lies 0.30 eV higher.", "Some polarisation reaches 1 per μm at 3.45 eV, and at 3.82 eV all of them do, a spread of 0.37 eV. The first polarisation lies at 31° from c and the last at 23° from b, 88° apart.", "Up to 10 eV, the mean ε₂, smoothed by 0.1 eV, has 6 peaks, of which the lowest in energy and the most prominent are 7.4 at 3.7 eV, 3.6 at 5.9 eV, 2.4 at 7.1 eV and 2.6 at 8.1 eV.", "The mean indices, the absorption, its onsets and the efficiency are from n and k averaged over the three principal polarisations, whose permittivities are the eigenvalues of the complex tensor. The electronic permittivity is the mean of those eigenvalues in the static limit, and so needn't be the mean index squared.", "Sunlight (AM1.5G) offers 1.1 mA/cm² above the band gap of 3.19 eV, of which a film 500 nm thick on a mirror, with no reflection at its front, absorbs 0.6. With only the radiative loss of a perfect absorber with that gap, a film's efficiency would be 1.4%."]}, "run_times": {"this_property": ["HSE06 single point with band energies (56 atoms, 24 k-points, bands at 4 k-points): 21 s on 32 vCPUs (AMD EPYC).", "r²SCAN+rVV10 single point with independent-particle optics (56 atoms, 40 k-points, 203 bands, k·p interpolation between the k-points): 44 s on 16 vCPUs (AMD EPYC).", "r²SCAN+rVV10 single point with independent-particle optics (56 atoms, 40 k-points, 1 k-point for the optics, 76 empty bands): 36 s on 16 vCPUs (AMD EPYC).", "Together these used 33 vCPU-minutes."]}}